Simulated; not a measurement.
{"series": "on hydroxylated monoclinic HfO₂(-111), with 2.3 terminal OH and 2.3 bridging OH per nm²: a precursor of Hf binds at O–H and loses Me as CH₄", "what_changes": "the rest of the precursor", "about": "These values are gathered from the members' own records, and the series may have further members that aren't given here. A pair of members is compared in the methods that have both. The methods disagree on it if two put it in opposite orders, each by more than any stated margin, and it's otherwise too close to tell if one is within that margin. Signs are counted likewise. A percentage is null where the mean size is within the margin. Agreement between methods doesn't show that they're right.", "quantities": [{"quantity": "the barrier from the lowest earlier minimum on the surface to the saddle, in eV"}, {"quantity": "the largest rise on the whole way from the reactants to the products, any desorption included, in eV"}, {"quantity": "the saddle's energy from the gas, in eV", "methods_and_checks": ["Plane-wave PAW DFT on slabs in the DFT code, with no zero-point terms. A learned potential proposed the structures, r²SCAN+rVV10 converged them, and any other method is a single point on those. This sort of step missed our check against measurements. Against 4 measured apparent activation energies, of silanes with silica's OH and of water with Al–CH₃, with zero-point terms added, r²SCAN+rVV10 was off by 0.27 eV on average (31% of their mean size), and too low in 2. On the same structures the error was 0.26 eV (30%) in HSE06-D3(BJ), 0.28 eV (33%) in rev-vdW-DF2, 0.48 eV (56%) in RPBE. Of 5 differences over 0.3 eV between those cases, r²SCAN+rVV10 had the right sign in 3, and was off by 0.45 eV (55%) on average. One reference was measured in supercritical CO₂, and one is our slope through two measured rates. No barrier of a metal precursor, or on a nitride, was checked. As a rough test of energies, one molecule's ligand exchanges in r²SCAN+rVV10 released this share of a whole cycle's measured heat, which includes the film's condensation: 72% for Al₂O₃. RPBE has no dispersion term, so can put a state that dispersion binds, as it does a large adsorbed molecule, far too high. The methods' agreement is therefore also counted without it."], "members": [{"member": "Hf(MeCp)₂Me(OMe)", "note": "Its own record lists a doubt.", "r²SCAN+rVV10": -1.14, "HSE06-D3(BJ)": -1.32, "rev-vdW-DF2": -0.72, "RPBE": 1.88, "ωB97M-V": -1.02}, {"member": "HfCp₂Me₂", "r²SCAN+rVV10": -0.8, "HSE06-D3(BJ)": -0.98, "rev-vdW-DF2": -0.55, "RPBE": 1.12, "ωB97M-V": -0.77}], "agreement": {"margin": 0.03, "all methods but RPBE": {"on_each_member's_sign": {"agree": 2, "disagree": 0}, "on_each_pair's_order": {"agree": 1, "disagree": 0}}, "all methods": {"on_each_member's_sign": {"agree": 0, "disagree": 2}, "on_each_pair's_order": {"agree": 0, "disagree": 1}}, "HSE06-D3(BJ) against r²SCAN+rVV10": {"on_each_member's_sign": {"agree": 2, "disagree": 0}, "on_each_pair's_order": {"agree": 1, "disagree": 0}, "mean_difference": -0.18, "mean_absolute_difference_as_percent_of_the_mean_size": 18.6, "mean_absolute_difference_in_changes_between_members_as_percent_of_their_mean_size": 0.0}, "rev-vdW-DF2 against r²SCAN+rVV10": {"on_each_member's_sign": {"agree": 2, "disagree": 0}, "on_each_pair's_order": {"agree": 1, "disagree": 0}, "mean_difference": 0.335, "mean_absolute_difference_as_percent_of_the_mean_size": 34.5, "mean_absolute_difference_in_changes_between_members_as_percent_of_their_mean_size": 50.0}, "ωB97M-V against r²SCAN+rVV10": {"on_each_member's_sign": {"agree": 2, "disagree": 0}, "on_each_pair's_order": {"agree": 1, "disagree": 0}, "mean_difference": 0.075, "mean_absolute_difference_as_percent_of_the_mean_size": 7.7, "mean_absolute_difference_in_changes_between_members_as_percent_of_their_mean_size": 26.5}, "RPBE against r²SCAN+rVV10": {"on_each_member's_sign": {"agree": 0, "disagree": 2}, "on_each_pair's_order": {"agree": 0, "disagree": 1}, "mean_difference": 2.47, "mean_absolute_difference_as_percent_of_the_mean_size": 254.6, "mean_absolute_difference_in_changes_between_members_as_percent_of_their_mean_size": 323.5}}}, {"quantity": "the adsorption energy, in eV", "methods_and_checks": ["Plane-wave PAW DFT on slabs in the DFT code, with no zero-point terms. A learned potential proposed the structures, r²SCAN+rVV10 converged them, and any other method is a single point on those. This sort of step missed our check against measurements. Against 4 measured apparent activation energies, of silanes with silica's OH and of water with Al–CH₃, with zero-point terms added, r²SCAN+rVV10 was off by 0.27 eV on average (31% of their mean size), and too low in 2. On the same structures the error was 0.26 eV (30%) in HSE06-D3(BJ), 0.28 eV (33%) in rev-vdW-DF2, 0.48 eV (56%) in RPBE. Of 5 differences over 0.3 eV between those cases, r²SCAN+rVV10 had the right sign in 3, and was off by 0.45 eV (55%) on average. One reference was measured in supercritical CO₂, and one is our slope through two measured rates. No barrier of a metal precursor, or on a nitride, was checked. As a rough test of energies, one molecule's ligand exchanges in r²SCAN+rVV10 released this share of a whole cycle's measured heat, which includes the film's condensation: 72% for Al₂O₃. RPBE has no dispersion term, so can put a state that dispersion binds, as it does a large adsorbed molecule, far too high. The methods' agreement is therefore also counted without it."], "members": [{"member": "Hf(MeCp)₂Me(OMe)", "note": "Its own record lists a doubt.", "r²SCAN+rVV10": -1.59, "HSE06-D3(BJ)": -1.85, "rev-vdW-DF2": -1.1, "RPBE": 1.45, "ωB97M-V": -1.68}, {"member": "HfCp₂Me₂", "r²SCAN+rVV10": -1.22, "HSE06-D3(BJ)": -1.37, "rev-vdW-DF2": -0.91, "RPBE": 0.52, "ωB97M-V": -1.29}], "agreement": {"margin": 0.03, "all methods but RPBE": {"on_each_member's_sign": {"agree": 2, "disagree": 0}, "on_each_pair's_order": {"agree": 1, "disagree": 0}}, "all methods": {"on_each_member's_sign": {"agree": 0, "disagree": 2}, "on_each_pair's_order": {"agree": 0, "disagree": 1}}, "HSE06-D3(BJ) against r²SCAN+rVV10": {"on_each_member's_sign": {"agree": 2, "disagree": 0}, "on_each_pair's_order": {"agree": 1, "disagree": 0}, "mean_difference": -0.205, "mean_absolute_difference_as_percent_of_the_mean_size": 14.6, "mean_absolute_difference_in_changes_between_members_as_percent_of_their_mean_size": 29.7}, "rev-vdW-DF2 against r²SCAN+rVV10": {"on_each_member's_sign": {"agree": 2, "disagree": 0}, "on_each_pair's_order": {"agree": 1, "disagree": 0}, "mean_difference": 0.4, "mean_absolute_difference_as_percent_of_the_mean_size": 28.5, "mean_absolute_difference_in_changes_between_members_as_percent_of_their_mean_size": 48.6}, "ωB97M-V against r²SCAN+rVV10": {"on_each_member's_sign": {"agree": 2, "disagree": 0}, "on_each_pair's_order": {"agree": 1, "disagree": 0}, "mean_difference": -0.08, "mean_absolute_difference_as_percent_of_the_mean_size": 5.7, "mean_absolute_difference_in_changes_between_members_as_percent_of_their_mean_size": 5.4}, "RPBE against r²SCAN+rVV10": {"on_each_member's_sign": {"agree": 0, "disagree": 2}, "on_each_pair's_order": {"agree": 0, "disagree": 1}, "mean_difference": 2.39, "mean_absolute_difference_as_percent_of_the_mean_size": 170.1, "mean_absolute_difference_in_changes_between_members_as_percent_of_their_mean_size": 351.4}}}, {"quantity": "the reaction energy, in eV", "methods_and_checks": ["Plane-wave PAW DFT on slabs in the DFT code, with no zero-point terms. A learned potential proposed the structures, r²SCAN+rVV10 converged them, and any other method is a single point on those. This sort of step missed our check against measurements. Against 4 measured apparent activation energies, of silanes with silica's OH and of water with Al–CH₃, with zero-point terms added, r²SCAN+rVV10 was off by 0.27 eV on average (31% of their mean size), and too low in 2. On the same structures the error was 0.26 eV (30%) in HSE06-D3(BJ), 0.28 eV (33%) in rev-vdW-DF2, 0.48 eV (56%) in RPBE. Of 5 differences over 0.3 eV between those cases, r²SCAN+rVV10 had the right sign in 3, and was off by 0.45 eV (55%) on average. One reference was measured in supercritical CO₂, and one is our slope through two measured rates. No barrier of a metal precursor, or on a nitride, was checked. As a rough test of energies, one molecule's ligand exchanges in r²SCAN+rVV10 released this share of a whole cycle's measured heat, which includes the film's condensation: 72% for Al₂O₃. RPBE has no dispersion term, so can put a state that dispersion binds, as it does a large adsorbed molecule, far too high. The methods' agreement is therefore also counted without it."], "members": [{"member": "Hf(MeCp)₂Me(OMe)", "note": "Its own record lists a doubt.", "r²SCAN+rVV10": -3.4, "HSE06-D3(BJ)": -3.54, "rev-vdW-DF2": -2.95, "RPBE": -1.04, "ωB97M-V": -3.52}, {"member": "HfCp₂Me₂", "r²SCAN+rVV10": -2.72, "HSE06-D3(BJ)": -2.9, "rev-vdW-DF2": -2.47, "RPBE": -1.31, "ωB97M-V": -2.74}], "agreement": {"margin": 0.03, "all methods but RPBE": {"on_each_member's_sign": {"agree": 2, "disagree": 0}, "on_each_pair's_order": {"agree": 1, "disagree": 0}}, "all methods": {"on_each_member's_sign": {"agree": 2, "disagree": 0}, "on_each_pair's_order": {"agree": 0, "disagree": 1}}, "HSE06-D3(BJ) against r²SCAN+rVV10": {"on_each_member's_sign": {"agree": 2, "disagree": 0}, "on_each_pair's_order": {"agree": 1, "disagree": 0}, "mean_difference": -0.16, "mean_absolute_difference_as_percent_of_the_mean_size": 5.2, "mean_absolute_difference_in_changes_between_members_as_percent_of_their_mean_size": 5.9}, "rev-vdW-DF2 against r²SCAN+rVV10": {"on_each_member's_sign": {"agree": 2, "disagree": 0}, "on_each_pair's_order": {"agree": 1, "disagree": 0}, "mean_difference": 0.35, "mean_absolute_difference_as_percent_of_the_mean_size": 11.4, "mean_absolute_difference_in_changes_between_members_as_percent_of_their_mean_size": 29.4}, "ωB97M-V against r²SCAN+rVV10": {"on_each_member's_sign": {"agree": 2, "disagree": 0}, "on_each_pair's_order": {"agree": 1, "disagree": 0}, "mean_difference": -0.07, "mean_absolute_difference_as_percent_of_the_mean_size": 2.3, "mean_absolute_difference_in_changes_between_members_as_percent_of_their_mean_size": 14.7}, "RPBE against r²SCAN+rVV10": {"on_each_member's_sign": {"agree": 2, "disagree": 0}, "on_each_pair's_order": {"agree": 0, "disagree": 1}, "mean_difference": 1.89, "mean_absolute_difference_as_percent_of_the_mean_size": 61.6, "mean_absolute_difference_in_changes_between_members_as_percent_of_their_mean_size": 139.7}}}]}